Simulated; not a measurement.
{"formula": "Mg15Mn", "space_group": "P-6m2", "property": "magnetic moments under pressure", "method": {"name": "r²SCAN, from cells of slightly less and more volume with the shape and atoms relaxed, at 0 K", "program": "dft", "known_error": "In our tests of r²SCAN on three strongly magnetic metals, the net moment's fall with pressure was within 12% of the measured one in two of them, but three times too small in YFe₂, and in 29 crystals whose d ln m/d ln V was 1 or more, another meta-GGA found no magnetic order in half, and typically differed by a factor of two in the rest."}, "notes": ["The remaining notes are on the crystal's structure and ground state.", "r²SCAN can give a metal moments that are too large, or that the real one lacks, and can choose the wrong order."], "values": {"log_moment_slope_with_log_volume": 0.27, "hydrostatic_bulk_modulus_GPa": 40.5}, "structure": {"cell": {"a": 6.319, "c": 10.179}, "sites": [["Mg", "1a", 0, 0, 0], ["Mg", "2h", "1/3", "2/3", 0.2489], ["Mg", "3j", 0.5007, 0.4993, 0], ["Mg", "3k", 0.4997, 0.5003, 0.5], ["Mg", "6n", 0.8358, 0.1642, 0.2555], ["Mn", "1b", 0, 0, 0.5]], "relaxed_in": "r²SCAN", "starting_structure": "a calculated one from the Alexandria database"}, "ground_state": {"method": "r²SCAN", "program": "dft", "energy_above_hull_meV_per_atom": 22, "magnetic_order": "ferromagnetic"}, "notes_on_the_results": {"notes": ["With 2% less and more volume (steps of 0.02 in ln V), and the shape and atoms relaxed, in the same magnetic order, the pressure changes by +0.84 and −0.78 GPa, which is a bulk modulus of 40.5 GPa. Each 1% of volume changes a by 0.33% and c by 0.34%.", "The integral of the spin density's size, which is 0.34 μB per atom, changes by −0.56% when squeezed and by +0.53% when stretched, so d ln m/d ln V is 0.27. The net moment changes by −0.028 and +0.030 μB per formula unit."]}, "run_times": {"this_property": ["r²SCAN relaxation in a fixed cell, 7 runs (16 atoms, 320 k-points, spin-polarised): from 34 s (1 step) to 86 s (3 steps) on 16 vCPUs (Intel Xeon), summing to 6.0 min."]}}